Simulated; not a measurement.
{"formula": "YSi3N5", "space_group": "P2_12_12_1", "property": "refractive index and optical absorption", "method": {"name": "r²SCAN by independent particles, moved to HSE06's gap, without excitons, local fields, phonons or spin–orbit coupling", "program": "dft", "known_error": "In our tests on 54 crystals with direct gaps over 1.2 eV, it missed the refractive index measured below the gap by 3% on average, while Abbe numbers were about a quarter too high, and absorption near the edge was often only half the measured."}, "notes": ["Coordinates of k are in the reciprocal axes of the conventional cell.", "The remaining notes are on the crystal's structure and ground state.", "The gap in r²SCAN is typically 20 to 30% too narrow, by our tests."], "values": {"refractive_index_at_long_wavelengths": 2.12, "electronic_permittivity": 4.5, "refractive_index_at_589_nm": 2.17, "refractive_index_at_589_nm_by_polarisation": {"along a": 2.17, "along b": 2.17, "along c": 2.16}, "birefringence_at_long_wavelengths": 0.01, "birefringence_at_589_nm": 0.011, "abbe_number": 35, "onset_of_direct_absorption_at_1_per_μm_eV": 5.2, "onset_above_band_gap_eV": 0.06, "onset_of_direct_absorption_at_10_per_μm_eV": 5.52, "direct_absorption_at_589_nm_per_μm": 0, "efficiency_of_an_ideal_solar_cell_0.5_μm_thick_by_direct_absorption_percent": 0.0}, "structure": {"cell": {"a": 4.715, "b": 7.74, "c": 11.158}, "sites": [["Y", "4a", 0.0034, 0.0536, 0.3201], ["Si", "4a", 0.004, 0.7914, 0.5824], ["Si", "4a", 0.0318, 0.6627, 0.8354], ["Si", "4a", 0.0411, 0.9634, 0.0399], ["N", "4a", 0.0781, 0.8431, 0.9162], ["N", "4a", 0.1812, 0.8819, 0.1693], ["N", "4a", 0.183, 0.7045, 0.6994], ["N", "4a", 0.2048, 0.4782, 0.9002], ["N", "4a", 0.2275, 0.1453, 0.9839]], "relaxed_in": "r²SCAN", "starting_structure": "a guess, made by putting other elements into another crystal's structure, and relaxing or resizing it with learned potentials"}, "ground_state": {"method": "r²SCAN", "program": "dft", "energy_above_hull_meV_per_atom": 31, "magnetic_order": "none"}, "notes_on_the_results": {"notes": ["Every transition is moved up by 0.83 eV, which makes the least direct gap 5.16 eV, as in HSE06. That is also its band gap, to within 0.02 eV.", "The transition across r²SCAN's least direct gap, at a point near k = (0.29, 0, 0), is weak: its Kane energy 2|p|²/m is 0.24 eV, as a mean over polarisations (0.00 along a, 0.63 along b and 0.09 along c). The first transition at that point whose mean Kane energy is 1 eV or more lies 1.29 eV higher.", "Some polarisation reaches 1 per μm at 5.17 eV, and at 5.33 eV all of them do, a spread of 0.16 eV. By axis, it is first reached at 5.33 eV along a, 5.17 eV along b and 5.23 eV along c.", "Up to 12 eV, the mean ε₂, smoothed, has a peak of 5.8 at 7.7 eV.", "The onsets share the error of HSE06's gap. In our tests on crystals other than halides to which it gave 4 to 6 eV, HSE06 missed 14 measured band gaps by 0.4 eV on average, nearly always too narrow, and 28 edges of absorption by as much, either way."]}, "run_times": {"this_property": ["HSE06 single point with band energies (36 atoms, 18 k-points, bands at 6 k-points): 1.9 min on 16 vCPUs (AMD EPYC).", "r²SCAN single point with independent-particle optics, 2 runs (36 atoms, 40 k-points): 53 s (1 k-point for the optics, 77 empty bands) and 12 min (114 empty bands) on 4 vCPUs (AMD EPYC).", "Together these used 83 vCPU-minutes."]}}